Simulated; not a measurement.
{"formula": "Sr2P2S6", "space_group": "P2_1/c", "property": "point defect", "of": {"defect": "Se on S's site", "site": ["S", "4e", 0.2794, 0.688, 0.9633]}, "method": {"name": "r²SCAN supercell at one k-point, searched from several starting structures in PBEsol, corrected for its size, and set against HSE06's band edges", "program": "VASP 6.6.1, with our DFT code for the band edges and the permittivity, and pydefect 0.10.1 for the correction", "known_error": "This sort of defect wasn't checked systematically, but donors' levels deeper than 0.1 eV were 0.4 eV from measured ones on average, and anion vacancies' 0.6 eV, and localised holes were up to 0.8 eV too deep; formation energies were 0.5 eV off for Schottky and Frenkel pairs, nearly all in halides, and a like calculation of neutral oxygen vacancies was 0.8 eV off."}, "notes": ["The remaining notes are on the crystal's structure and ground state.", "The gap in r²SCAN is typically 20 to 30% too narrow, by our tests."], "caution": "Some of these results are doubtful; see the notes after them.", "structure": {"cell": {"a": 6.717, "b": 7.632, "c": 11.436, "beta": 124.27}, "sites": [["Sr", "4e", 0.2092, 0.1132, 0.2493], ["P", "4e", 0.1285, 0.6071, 0.0655], ["S", "4e", 0.0894, 0.2025, 0.9415], ["S", "4e", 0.2794, 0.688, 0.9633], ["S", "4e", 0.3602, 0.5037, 0.2589]], "relaxed_in": "r²SCAN", "starting_structure": "a calculated one from the Materials Project"}, "values": {"host_band_gap_eV": 4.27, "stable_charges": [2, 1, 0], "further_charges_may_be_stable": true, "transition_levels": [{"charges": "+2/+1", "above_valence_band_eV": null, "below_conduction_band_eV": null}, {"charges": "+1/0", "above_valence_band_eV": 0.36, "below_conduction_band_eV": 3.91, "kind": "hole localised at the defect"}], "formation_energy_with_fermi_level_at_valence_band_top_eV": {"+2": -0.42, "+1": -0.35, "0": 0.02}, "formation_energy_with_fermi_level_in_mid_gap_eV": 0.02, "growth_for_these_energies": {"favours_the_defect": "most", "chemical_potentials_from_elements_at_0_K_eV": {"Se": 0.0, "S": -0.31}, "in_equilibrium_with": ["solid Sr₂P₂Se₆ from the Materials Project"]}, "unpaired_electrons": {"+2": 0, "+1": 1, "0": 0}}, "ground_state": {"method": "r²SCAN", "program": "our DFT code", "energy_above_hull_meV_per_atom": 0, "magnetic_order": "none"}, "notes_on_the_results": {"notes": ["Charges from +2 to −2 were calculated, in a supercell of 60 atoms whose images lie 10.2 Å apart. There, at one mean-value k-point, away from Γ, VASP relaxed 18 defect structures with PBEsol, and then, with r²SCAN, the best at each charge that the defect held. A relaxation stops, often at its first step in the second functional, once it is predicted to gain under 4 meV more in the first or 8 meV in the second, and that gain is counted. One that runs out of steps may have up to 50 meV left. The size correction (after Kumagai and Oba) uses a static permittivity of 7.9 to 8.9 by axis. Of three sites it is on the one that is lowest at a charge of 0, by 0.02 and 0.06 eV in PBEsol. Its other charges were started only there, and on another site its levels may differ.", "Aligned by the mean electrostatic potential, HSE06's valence-band top lies 0.44 eV below r²SCAN's, and its conduction-band bottom 0.26 eV above r²SCAN's, whose gap is 3.57 eV with the supercell's settings. Unless it is said below, a deep level stays put while those edges move, so its depth changes by that edge's shift.", "The level (+2/+1) isn't settled, since if the localised hole comes out too deep, it comes out too near the valence band. The crossing (+2/0) doesn't depend on that, and lies 0.22 eV above the valence-band top. At the level (+1/0) the hole is localised on and around one Se (one with 1 P and 3 Sr neighbours). Its energy is taken from the orbital that it empties, in the distorted cell with that orbital filled, since r²SCAN would spread it out, and moves with the valence-band top from r²SCAN to HSE06.", "At a charge of 0, it has 1 P at 2.19 Å, where S had 1 P at 2.03 Å. At a charge of +2, it has 1 S at 2.32 Å and 1 P at 2.35 Å, where S had 1 P at 2.03 Å, and lies 0.8 Å off the site, and 3 S atoms have moved 0.7 to 0.8 Å towards the defect's site. At a charge of −2, it has 1 P at 2.77 Å, 3 Sr at 2.93 to 3.09 Å and 1 S at 3.35 Å, where S had 1 P at 2.03 Å and 2 Sr at 3.16 to 3.20 Å, and lies 0.6 Å off the site, and one S atom has moved 0.8 Å away from the defect's site. At a charge of +1 the defect has the localised hole. 50% of its orbital is on one Se, with 32% in all on two S nearby. The Se's bond to P, of 2.19 Å, lengthens by 0.05 Å, and its 3 bonds to Sr, of 3.20 to 3.26 Å, change by between −0.01 and +0.35 Å. The Se moves 0.31 Å relative to those neighbours. Of the atoms that hold it, one S and one Se close from 3.91 to 3.25 Å.", "The following capture's numbers are only for information, and aren't settled, since the energy of one of its two charges isn't. At a charge of −2 the defect can capture a hole from the valence-band top, which frees 3.66 eV. The atoms then move, by 5.1 amu^½ Å in mass-weighted distance, and give 0.83 eV to phonons, so the emission peaks at 2.84 eV. Of that relaxation, 0.16 eV is the correction for the cell's size, mostly for the ions' polarisation beyond it. The motion and its forces are only those within the cell. By the forces that set off that motion, the phonons' mean energy is 27 meV, and so the Huang–Rhys factor is 30. That makes the band 0.35 eV wide at half its height in the cold, and 0.51 eV at 300 K. The two states' parabolas cross 2.4 eV up, which is the classical barrier to capture without light. Any error in HSE06's gap passes into these energies. This capture is at the level (−1/−2), 3.66 eV above the valence-band top and 0.61 eV below the conduction-band bottom. That isn't among the levels above, since the state at a charge of −1 misses being stable by 0.10 eV where it comes nearest. In that state, with one unpaired electron and 80% of the atoms' spin on one Se, one P and one S, it has 1 P at 2.45 Å, where S had 1 P at 2.03 Å, and lies 0.4 Å off the site.", "At a charge of −2, but for the move of the conduction-band bottom to HSE06's, electrons are bound hardly more deeply than in the perfect crystal, if at all, and may lie on the host. So that charge isn't counted. By this method a hole also traps itself in the perfect crystal, by perhaps 0.19 eV, so no more than the rest of its depth binds it to the defect. Whether a charge more negative than 0 is stable isn't known, since that turns on an energy that this method can't give.", "These numbers aren't settled, and are only for information. With the Fermi level at the valence-band top, the formation energy came out at 3.89 eV at a charge of −1 and 7.55 eV at −2. Counted from the valence-band top, the runs put the level (+2/+1) at 0.07 eV and the level (0/−2) at 3.77 eV.", "With the Fermi level less than 0.35 eV above the valence-band top its energy is below zero, so it would form until it had pushed the Fermi level back.", "The charge +1 is stable by only 0.15 eV, which is within this method's error, so it may not be stable at all. An electron that might trap itself beside it wasn't sought. Only the nearest neighbours are listed, so longer bonds may be left out. HSE06 often makes so wide a gap too narrow, by a few tenths of an eV or, in the widest, by over 2 eV, so levels may lie further from one edge or both than is given, and one just inside the true gap may be missed. The edges' error also passes into the formation energies of charged states, and of those with a shallow or localised carrier."]}, "run_times": {"this_property": ["Our DFT code, r²SCAN single point (20 atoms, 24 k-points): 18 s on 4 vCPUs (Intel Xeon Platinum 8259CL).", "Our DFT code, HSE06 single point with band energies (20 atoms, 12 k-points, bands at 1 k-point): 78 s on 16 vCPUs (AMD EPYC).", "Our DFT code, r²SCAN single point with band energies (20 atoms, 36 k-points, bands at 4 k-points): 17 s on 4 vCPUs (AMD EPYC).", "Our DFT code, r²SCAN DFPT Γ-point phonons, permittivity and Born charges with their ground state (20 atoms, 24 k-points, further k-points of its own for the field's response): 48 s on 16 vCPUs (AMD EPYC).", "pydefect, finite-size charge corrections, 34 runs: 2 to 7 s each on 4 vCPUs (AMD EPYC), summing to 2.0 min.", "Its runs, timed or not, include those on the perfect crystal, and any on an element, but not those behind its hull of competing phases."]}}